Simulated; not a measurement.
{"formula": "Sr2Pd3InSb4", "space_group": "P-4m2", "property": "optical response and colour of a metal", "method": {"name": "r²SCAN+rVV10", "program": "dft", "known_error": "In our tests on 21 metals, its reflectance near 633 nm missed the measured one by 4 percentage points in the median, but by 19 to 28 in copper, TiN and AuAl₂, and in an earlier test by 38 in VN."}, "notes": ["The spectrum is that of independent particles, without local fields or spin–orbit coupling. The free electrons' damping isn't calculated, but taken as 0.1 eV. The transitions between bands are smeared by 0.1 eV, and their lifetimes, which would smooth peaks and dips, are left out.", "A reflectance is a flat surface's at normal incidence, and the colour is that of its mirror reflection in daylight. They and ε are means over polarisations. The film is free-standing and has that mean ε, and the sunlight is AM1.5G. The sphere is far smaller than the wavelength, and a value for a range is a mean over photon energy. The dip is the lowest clear local minimum from 390 to 750 nm, and its place is only rough.", "The lowest plasmon is taken as the first energy at which ε₁ rises through zero with an ε₂ under 2, or under 5 if that zero is sharp. The strongest peak of energy loss can lie far higher. Over 8 eV ε₁ often grazes zero, so the plasmon can be many eV wide, and another zero could have counted. Its energy hasn't been tested against measurement."], "values": {"unscreened_plasma_energy_of_free_electrons_eV": 3.27, "least_unscreened_plasma_energy_over_polarisations_eV": 2.11, "polarisation_of_plasmon_and_onset": "across c", "lowest_plasmon_eV": 12.79, "interband_onset_eV": null, "reflectance_percent": {"450 nm": 41, "550 nm": 40, "633 nm": 42, "650 nm": 43}, "permittivity_at_633_nm": {"ε1": 2.9, "ε2": 12}, "dip_in_reflectance": {"wavelength_nm": 520, "reflectance_percent": 39}, "interband_ε2": {"0.5 eV": 42, "0.75 eV": 22, "1 eV": 14, "1.25 eV": 14, "1.5 eV": 12, "2 eV": 12, "3 eV": 12, "5 eV": 7.5}, "colour_CIELAB": {"L*": 70, "a*": 1, "b*": -1, "C*": 2}, "sunlight_absorbed_by_an_opaque_piece_percent": 50, "daylight_through_a_10_nm_film_percent": 36, "width_of_hyperbolic_range_eV": 0.0, "absorption_of_a_small_sphere_in_water_um2_per_um3": {"400 to 700 nm": 17, "700 to 1350 nm": 8.3}, "mean_interband_ε2_from_800_to_2500_nm": 18}, "structure": {"cell": {"a": 4.567, "c": 11.655}, "sites": [["Sr", "2g", 0, 0.5, 0.2581], ["Pd", "1a", 0, 0, 0], ["Pd", "2g", 0, 0.5, 0.6271], ["In", "1b", 0.5, 0.5, 0], ["Sb", "1c", 0.5, 0.5, 0.5], ["Sb", "1d", 0, 0, 0.5], ["Sb", "2g", 0, 0.5, 0.8525]], "relaxed_in": "r²SCAN+rVV10", "starting_structure": "a calculated one from the Alexandria database"}, "ground_state": {"method": "r²SCAN+rVV10", "program": "dft", "energy_above_hull_meV_per_atom": 60, "magnetic_order": "none"}, "notes_on_the_results": {"notes": ["The free electrons' plasma energy is 3.27 eV (3.7 across c and 2.1 along c). The plasmon is given for light polarised across c, where the crystal conducts best. That polarisation's ε₁ first rises through zero at 1.90 eV, but with an ε₂ of 9.6 that is too damped to count as a plasmon. The lowest zero that is sharp, or has little loss, is the plasmon at 12.79 eV.", "For light polarised across c, the ε₂ of the transitions between bands is already over 1 at 0.3 eV, the lowest energy that is looked at, so no onset is given. A clear window, in which it stays under 1 just above the plasmon, is looked for only where the plasmon lies under 5 eV.", "At 633 nm, depending on the polarisation, it reflects 39% across c and 46% along c, a contrast of 7 points.", "The absorption of a small sphere of it in water has no strong, clear peak between 0.5 and 5 eV, but rises to 65 μm² per μm³ by 5 eV. The sphere's plasmon needs ε₁ near −3.5 and a small ε₂.", "From 0.72 eV to 1.89 eV, ε₁ is negative for one polarisation and positive for another, and that is the widest of several such stretches. But to count as hyperbolic it has to be larger in size than ε₂ in both, and no such range is 0.05 eV wide. Within that stretch it comes nearest at 1.10 eV, where ε is −9.5 + 17i across c and 7.9 + 14i along c."]}, "run_times": {"this_property": ["r²SCAN+rVV10 single point with independent-particle optics (10 atoms, 256 k-points, 128-point k-mesh for the optics, 167 bands, k·p interpolation between the k-points): 1.9 min on 4 vCPUs (AMD EPYC)."]}}